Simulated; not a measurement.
{"formula": "FePtAl", "space_group": "Cmcm", "property": "magnetic ground state among collinear orders", "method": {"name": "r²SCAN", "program": "dft", "known_error": "On metals of V to Ni other than oxides and halides in our tests, it told rightly whether a magnet has a net moment or is an antiferromagnet in 82 of 96, made strong magnets' net moments 14% too large on average, and gave moments to 13 of 22 that have no magnetic order. Its competing phases and elements may have used any of our builds. Put on one zero, their energies agreed within 0.13 meV per atom in nine of ten, but about one magnetic run in fifty ended in another state."}, "notes": ["The moments are spins alone, and a site's is that within a sphere whose radius is about 0.4 of its atom's shortest bond.", "The values with spin–orbit coupling rest on a further run, with no atom moved and the spins started along c. All the others leave it out.", "Moments that are too large can reverse the polarisation's sign, as they do in iron.", "r²SCAN puts the magnetic metals Cr, Fe and Co too low in energy beside many of their compounds, so one that has been made can seem unstable, most of all where that element is among its competing phases.", "In our tests r²SCAN made most magnetic metals' net moments too large, a few by over half. A weak moment can be several times too large, and even a large one may not be real."], "caution": "Some of these results are doubtful; see the notes after them.", "values": {"magnetic_order": "ferromagnetic", "kind_of_order_is_decided_in_this_method": true, "net_moment_μB_per_formula_unit": 2.87, "magnetisation_T": 0.82, "site_moments_μB": {"Fe": 2.96, "Pt": 0.1, "Al": -0.06}, "spin_polarisation_at_fermi_level_percent": -40, "with_spin_orbit": {"sizes_of_spin_moments_μB": {"Fe": 2.94}, "net_spin_moment_μB_per_formula_unit": 2.82}, "without_it_on_the_same_k_points": {"sizes_of_spin_moments_μB": {"Fe": 2.94}, "net_spin_moment_μB_per_formula_unit": 2.82}, "list_of_orders": [{"order": "parallel spins", "energy_meV_per_magnetic_atom": 0}, {"order": "spins opposed in none of the Fe–Fe pairs at 2.57 Å and half at 6.50 Å", "energy_meV_per_magnetic_atom": 7.9}, {"order": "spins opposed in none of the Fe–Fe pairs at 2.57 Å and all at 6.50 Å", "energy_meV_per_magnetic_atom": 19.6}, {"order": "spins opposed in half of the Fe–Fe pairs at 2.57 Å and all at 6.50 Å", "energy_meV_per_magnetic_atom": 225}, {"order": "spins opposed in all of the Fe–Fe pairs at 2.57 Å and none at 6.50 Å", "energy_meV_per_magnetic_atom": 544}]}, "structure": {"cell": {"a": 3.305, "b": 12.567, "c": 3.943}, "sites": [["Fe", "4c", 0, 0.2494, 0.25], ["Pt", "4c", 0, 0.9177, 0.25], ["Al", "4c", 0, 0.5879, 0.25]], "relaxed_in": "r²SCAN", "starting_structure": "a calculated one from the Alexandria database"}, "ground_state": {"method": "r²SCAN", "program": "dft", "energy_above_hull_meV_per_atom": 84}, "notes_on_the_results": {"notes": ["By their coarse meshes of k-points, the list's energies can be several meV off.", "The polarisation is averaged over about 0.1 eV, and is negative since it favours the minority spin.", "This is the lowest state found from 11 collinear starts. The list's distances and energies, per Fe, are from rougher runs with fewer k-points, on the structure relaxed from parallel spins. With the two compared states relaxed and with the full k-points, the best other state of short period (spins opposed in none of the pairs at 2.57 Å and all at 6.50 Å) lies 19.7 meV per Fe higher. An order that turns over less often, as with two layers up and two down, or unevenly, as with one spin in four, lies closer to parallel spins, at +8.9 meV per Fe with the full k-points, but isn't counted as the best other state. The list leaves out further states, from +233 up."]}}